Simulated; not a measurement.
{"material": "amorphous SiO₂/largely crystalline HfO₂ with an oxide layer of 75% Dy and 25% Ca", "family": "dipole layers between amorphous silica and largely crystalline hafnia", "design": {"dopant": "Ca", "codopant": "Dy", "share": 75}, "added_cations_1e14_per_cm2": {"Ca": 1.81, "Dy": 5.44}, "method": "Learned potentials made this structure. NEP89 quenched the two films, and PET-MAD relaxed them, and then, with every mass set to 25 u, melted the middle of the stack at 5000 K, held it at 3200 K for 4.5 ps, cooled it to 1400 K in 9 ps and then to 100 K, and relaxed it. r²SCAN in our DFT code at 500 eV (PAW, Γ point, dipole correction) then relaxed it for up to 12 steps, towards 0.12 eV/Å. Atoms tagged 0 stayed where the potentials put them, and those tagged 2 moved as one body. The undoped stacks' and crystalline oxides' values were calculated beforehand in our DFT code, with the same PAW files. A threshold shift is the vacuum step of a blank, which is the same stack with a layer of HfO₂, less this stack's. The learned potential is poor for open 4f shells, so it melted Y in place of Dy, and only the DFT relaxation tells the two apart. There Dy is trivalent, with its 4f electrons held in the core, so their levels are left out of the gap.", "check_against_measurements": "This method missed its check: for six elements, differences between mean shifts were 0.32 V off, where 0.25 was allowed and predicting no change gives 0.44. That supports a large change's direction, and not its size. The other quantities are unchecked. No measured shift was compared for Ca. Measured with Dy alone, in other stacks: about −0.25 V from a 1 nm cap, of which an unknown share reached the interface (Van Elshocht et al., Journal of Vacuum Science and Technology B 27, 209, 2009).", "limits": "There is no silicon channel, gate metal or fixed charge, and the layer was put at the interface by hand. The potentials have no explicit long-range electrostatics. PET-MAD's energies favour large dipoles more than r²SCAN's do, so it probably exaggerates differences between layers. The slab's free faces can set its gap. The melt's height is fixed by an assumed volume for each oxide, which the added thickness mostly repeats.", "note": "This is one small glass. Its step scatters from glass to glass by 0.6 to 1.2 V, depending on the layer, so only the mean of many is a prediction. A state's shares are as our DFT code divides it among the atoms, and another division would give other shares.", "caution": "Some of these results are doubtful; see the notes after them.", "zero_of_the_shifts": "The blank only adds HfO₂ to HfO₂, which should shift nothing, yet its vacuum step lies 0.26 ± 0.05 V from that of the stack with no layer, for an unknown cause. So the zero of these shifts is unsure by about that much, and those from the blank were mostly more negative than the measured ones.", "threshold_shift_of_all_cells_V": {"mean": -0.595, "standard_error": 0.078, "cells": 128, "mean_from_the_stack_with_no_layer": -0.33}, "r2SCAN": {"vacuum_step_hafnia_less_silica_eV": -1.14, "slab_gap_eV": 4.285, "highest_filled_state_shares": {"O": 0.95, "Si": 0.0, "Hf": 0.04, "Dy": 0.02, "Ca": 0.0}, "lowest_empty_state_shares": {"O": 0.52, "Si": 0.02, "Hf": 0.26, "Dy": 0.14, "Ca": 0.07}, "threshold_shift_V": -0.69, "largest_force_left_eV_per_angstrom": 0.033, "dopants": {"Ca": {"effective_coordination_number": 6.03, "oxygen_bond_angstrom": 2.388, "share_of_its_oxygens_on_Si": 0.08, "share_of_its_oxygens_on_Hf": 0.92}, "Dy": {"effective_coordination_number": 5.09, "oxygen_bond_angstrom": 2.264, "share_of_its_oxygens_on_Si": 0.4, "share_of_its_oxygens_on_Hf": 0.64}}, "Si_O_Si_bridges": 44, "oxygens_on_one_Si": 8, "O_O_bonds": 0}, "structure_from_the_learned_potentials": {"cell_angstrom": [10.5, 10.5, 29.0], "elements": "O O Si O O Si O O O O Si Si O Si O O Si Si Si O Si O O O Si Si O O O O Si Si O O O O Si O O O O O Si O Si Si O Si O O O O Si O O O O O O O O Si O Si Si Si O O Si O O O O O Hf O O O O O O Hf Hf Hf Hf O Hf Hf O O O O O O O Hf O Hf O O O O O O Hf O Hf Hf O O Hf O Hf O O O O O Hf Hf Hf O O Hf O O O Hf O O O Hf Hf O O Hf O O O O Hf Hf O O Dy Dy Dy O Ca O O O O O Dy O O O Dy O O Dy Ca", "tags": "1001110011011110011100101001010001101000000101000011000101100111111101012112212121111221111122222121122112221122212211111111222211122122121122221111111111111111111", "positions_angstrom": [[1.751, 4.319, 9.482], [4.109, 6.675, 7.364], [1.584, 4.051, 7.887], [6.144, 6.291, 11.295], [8.349, 5.028, 11.91], [2.785, 3.745, 10.581], [2.352, 7.379, 5.611], [8.678, 5.124, 7.504], [3.34, 2.324, 10.012], [8.836, 3.582, 9.619], [1.629, 8.667, 6.331], [7.594, 6.469, 12.081], [4.111, 0.931, 12.906], [1.528, 9.134, 9.385], [4.23, 8.804, 12.329], [1.655, 8.47, 7.958], [7.398, 9.168, 8.42], [0.369, 9.544, 13.181], [4.842, 10.372, 11.949], [2.258, 6.955, 12.28], [3.836, 0.393, 6.189], [2.869, 3.189, 7.419], [0.236, 7.967, 13.768], [0.127, 3.354, 7.723], [1.582, 6.928, 13.766], [7.943, 5.652, 6.14], [7.91, 9.407, 5.32], [0.052, 8.87, 10.002], [6.96, 10.434, 7.5], [2.695, 8.334, 10.174], [5.672, 6.67, 7.784], [6.789, 10.482, 5.879], [5.194, 10.15, 5.639], [1.96, 0.196, 9.39], [1.09, 0.36, 19.175], [5.534, 3.272, 6.545], [9.148, 8.938, 10.797], [0.074, 8.82, 5.843], [6.182, 8.06, 8.479], [6.534, 6.389, 6.452], [7.602, 4.289, 5.268], [2.514, 9.981, 5.937], [3.943, 3.288, 6.19], [4.492, 0.072, 10.362], [9.007, 8.393, 6.046], [2.756, 8.386, 11.759], [3.984, 0.674, 7.794], [2.973, 6.073, 6.358], [8.116, 2.613, 7.171], [3.692, 1.853, 5.435], [2.002, 3.64, 12.003], [4.047, 4.779, 10.671], [9.042, 3.619, 8.019], [3.614, 4.779, 5.536], [7.008, 1.477, 5.235], [1.712, 9.527, 12.274], [8.846, 6.849, 5.493], [1.3, 5.373, 14.0], [8.304, 2.36, 11.913], [8.65, 8.45, 7.644], [5.913, 5.393, 8.752], [3.466, 0.852, 9.35], [6.375, 10.222, 12.335], [8.042, 3.645, 11.043], [1.356, 3.783, 13.499], [5.603, 5.061, 10.334], [8.577, 7.527, 11.299], [6.445, 3.735, 10.678], [7.038, 2.917, 6.005], [8.0, 9.62, 9.866], [1.665, 5.462, 7.109], [2.468, 3.144, 14.552], [0.505, 5.921, 23.759], [7.007, 5.847, 19.19], [0.247, 6.014, 18.058], [8.145, 7.663, 21.75], [5.425, 0.667, 21.945], [4.442, 9.556, 15.443], [8.19, 2.411, 23.704], [4.258, 4.387, 17.835], [0.5, 2.422, 23.764], [9.74, 0.573, 15.849], [10.346, 9.384, 18.518], [7.933, 7.612, 19.661], [3.056, 7.476, 19.595], [0.498, 9.424, 23.765], [6.898, 4.162, 23.332], [3.05, 0.758, 19.507], [7.058, 2.896, 18.668], [8.096, 1.985, 15.405], [9.142, 7.7, 18.024], [4.264, 5.943, 20.136], [8.146, 4.16, 21.746], [8.19, 9.408, 23.71], [5.425, 4.167, 21.942], [1.647, 7.673, 23.336], [0.175, 0.669, 21.948], [0.112, 2.194, 18.515], [2.895, 7.678, 21.749], [4.722, 2.62, 15.858], [6.396, 0.607, 17.35], [8.145, 0.659, 21.752], [5.425, 7.67, 21.944], [1.973, 2.719, 18.92], [3.295, 4.386, 16.029], [0.173, 7.672, 21.949], [4.31, 2.418, 22.231], [6.896, 7.663, 23.335], [1.334, 7.96, 18.51], [3.586, 0.1, 17.686], [1.645, 0.672, 23.339], [8.195, 5.907, 23.705], [9.561, 2.416, 22.233], [4.184, 2.368, 20.116], [5.749, 2.415, 23.759], [2.941, 9.424, 23.709], [1.81, 5.679, 19.456], [9.371, 2.482, 20.106], [3.22, 4.198, 19.572], [6.557, 2.548, 16.707], [8.241, 4.226, 19.594], [9.753, 4.155, 18.133], [0.164, 9.388, 16.506], [5.366, 9.429, 17.368], [2.896, 4.17, 21.746], [2.946, 5.922, 23.7], [2.943, 2.425, 23.708], [9.563, 5.916, 22.233], [9.176, 9.312, 20.134], [6.437, 7.87, 16.243], [1.708, 5.184, 16.869], [9.559, 9.419, 22.236], [6.894, 0.662, 23.336], [3.776, 9.409, 20.102], [5.752, 5.916, 23.756], [4.313, 5.919, 22.227], [9.452, 5.966, 20.046], [0.175, 4.167, 21.948], [9.282, 0.601, 17.921], [9.834, 6.099, 16.147], [1.65, 4.17, 23.334], [4.308, 9.419, 22.234], [5.748, 9.415, 23.762], [2.896, 0.676, 21.752], [5.798, 5.952, 17.35], [3.526, 1.105, 14.884], [8.609, 7.774, 15.504], [4.543, 5.757, 15.421], [7.492, 0.673, 19.487], [6.582, 8.906, 18.999], [2.677, 7.593, 14.711], [7.305, 6.999, 13.598], [8.512, 9.849, 14.813], [4.119, 7.705, 17.878], [9.427, 3.996, 15.656], [7.225, 4.455, 16.392], [9.541, 9.825, 12.177], [0.574, 0.235, 14.239], [7.916, 0.807, 13.215], [10.391, 3.267, 13.813], [0.217, 2.261, 16.491], [5.041, 7.686, 14.403], [2.398, 8.715, 16.563]]}, "structure_after_r2SCAN": {"cell_angstrom": [10.5, 10.5, 29.0], "elements": "O O Si O O Si O O O O Si Si O Si O O Si Si Si O Si O O O Si Si O O O O Si Si O O O O Si O O O O O Si O Si Si O Si O O O O Si O O O O O O O O Si O Si Si Si O O Si O O O O O Hf O O O O O O Hf Hf Hf Hf O Hf Hf O O O O O O O Hf O Hf O O O O O O Hf O Hf Hf O O Hf O Hf O O O O O Hf Hf Hf O O Hf O O O Hf O O O Hf Hf O O Hf O O O O Hf Hf O O Dy Dy Dy O Ca O O O O O Dy O O O Dy O O Dy Ca", "tags": "1001110011011110011100101001010001101000000101000011000101100111111101012112212121111221111122222121122112221122212211111111222211122122121122221111111111111111111", "positions_angstrom": [[1.792, 4.252, 9.483], [4.109, 6.675, 7.364], [1.584, 4.051, 7.887], [6.2, 6.137, 11.319], [8.401, 4.813, 11.873], [2.851, 3.626, 10.529], [2.352, 7.379, 5.611], [8.678, 5.124, 7.504], [3.461, 2.239, 9.956], [8.866, 3.481, 9.604], [1.629, 8.667, 6.331], [7.697, 6.27, 12.011], [4.14, 0.564, 12.895], [1.591, 9.035, 9.416], [4.323, 8.483, 12.194], [1.655, 8.47, 7.958], [7.398, 9.168, 8.42], [0.469, 9.205, 13.103], [4.907, 10.074, 11.902], [2.308, 6.621, 12.09], [3.836, 0.393, 6.189], [2.869, 3.189, 7.419], [0.335, 7.615, 13.647], [0.127, 3.354, 7.723], [1.689, 6.576, 13.6], [7.943, 5.652, 6.14], [7.91, 9.407, 5.32], [0.105, 8.716, 9.966], [6.96, 10.434, 7.5], [2.774, 8.134, 10.066], [5.672, 6.67, 7.784], [6.789, 10.482, 5.879], [5.194, 10.15, 5.639], [2.042, 0.086, 9.499], [1.247, -0.077, 19.009], [5.534, 3.272, 6.545], [9.197, 8.756, 10.735], [0.074, 8.82, 5.843], [6.182, 8.06, 8.479], [6.534, 6.389, 6.452], [7.602, 4.289, 5.268], [2.514, 9.981, 5.937], [3.943, 3.288, 6.19], [4.592, -0.082, 10.327], [9.007, 8.393, 6.046], [2.846, 8.066, 11.646], [3.984, 0.674, 7.794], [2.973, 6.073, 6.358], [8.116, 2.613, 7.171], [3.692, 1.853, 5.435], [2.079, 3.375, 11.922], [4.084, 4.688, 10.661], [9.042, 3.619, 8.019], [3.614, 4.779, 5.536], [7.008, 1.477, 5.235], [1.794, 9.193, 12.18], [8.846, 6.849, 5.493], [1.416, 5.034, 13.888], [8.235, 2.136, 11.834], [8.65, 8.45, 7.644], [5.913, 5.393, 8.752], [3.543, 0.743, 9.373], [6.438, 9.918, 12.311], [8.037, 3.458, 11.0], [1.433, 3.445, 13.407], [5.633, 4.962, 10.307], [8.634, 7.319, 11.171], [6.461, 3.615, 10.587], [7.038, 2.917, 6.005], [8.046, 9.531, 9.876], [1.665, 5.462, 7.109], [2.534, 2.769, 14.441], [0.682, 5.457, 23.569], [7.191, 5.401, 19.004], [0.412, 5.586, 17.891], [8.322, 7.198, 21.56], [5.601, 0.203, 21.755], [4.597, 9.145, 15.291], [8.366, 1.946, 23.514], [4.434, 3.965, 17.637], [0.676, 1.957, 23.574], [9.85, 0.146, 15.734], [10.516, 8.939, 18.355], [8.099, 7.165, 19.484], [3.225, 7.015, 19.415], [0.674, 8.96, 23.575], [7.074, 3.698, 23.142], [3.204, 0.31, 19.323], [7.222, 2.465, 18.505], [8.181, 1.572, 15.286], [9.302, 7.266, 17.852], [4.446, 5.487, 19.939], [8.322, 3.695, 21.556], [8.366, 8.943, 23.52], [5.601, 3.703, 21.752], [1.824, 7.208, 23.146], [0.351, 0.205, 21.758], [0.286, 1.753, 18.345], [3.072, 7.214, 21.559], [4.809, 2.209, 15.695], [6.502, 0.202, 17.22], [8.322, 0.194, 21.562], [5.601, 7.206, 21.754], [2.157, 2.274, 18.705], [3.465, 4.02, 15.835], [0.349, 7.207, 21.759], [4.486, 1.953, 22.041], [7.072, 7.198, 23.144], [1.497, 7.516, 18.357], [3.688, -0.329, 17.48], [1.822, 0.208, 23.149], [8.371, 5.442, 23.515], [9.737, 1.952, 22.043], [4.359, 1.908, 19.92], [5.925, 1.951, 23.569], [3.117, 8.959, 23.519], [1.988, 5.219, 19.284], [9.548, 2.037, 19.923], [3.404, 3.743, 19.376], [6.636, 2.144, 16.57], [8.413, 3.787, 19.411], [9.921, 3.716, 17.953], [0.28, 8.925, 16.34], [5.51, 9.003, 17.193], [3.072, 3.706, 21.556], [3.122, 5.458, 23.51], [3.12, 1.961, 23.517], [9.739, 5.452, 22.042], [9.347, 8.851, 19.96], [6.588, 7.478, 16.096], [1.907, 4.831, 16.707], [9.735, 8.954, 22.046], [7.071, 0.198, 23.146], [3.957, 8.962, 19.899], [5.928, 5.451, 23.566], [4.489, 5.454, 22.037], [9.631, 5.516, 19.863], [0.351, 3.702, 21.758], [9.437, 0.153, 17.779], [9.986, 5.664, 15.997], [1.827, 3.705, 23.144], [4.485, 8.955, 22.044], [5.924, 8.951, 23.572], [3.072, 0.212, 21.562], [5.942, 5.567, 17.192], [3.526, 0.694, 14.861], [8.78, 7.395, 15.399], [4.706, 5.394, 15.231], [7.656, 0.232, 19.316], [6.752, 8.444, 18.809], [2.826, 7.238, 14.496], [7.472, 6.763, 13.537], [8.646, 9.471, 14.669], [4.267, 7.269, 17.696], [9.505, 3.581, 15.551], [7.33, 4.038, 16.238], [9.627, 9.57, 12.144], [0.741, -0.129, 14.176], [8.0, 0.524, 13.134], [10.459, 2.932, 13.678], [0.336, 1.838, 16.33], [5.219, 7.323, 14.223], [2.549, 8.245, 16.395]]}, "notes_on_the_results": {"known_limit": "Where our DFT code holds a lanthanide's 4f shell in the core, it uses pslibrary's PAW files with an added f projector. That projector was set by agreement with VASP, so a repeat in VASP isn't wholly independent. "}, "run_times": ["melt and quench of 2 cells with the learned potential PET-MAD, 64 runs (163 atoms): 2,611 to 8,496 s each on 4 vCPUs (AMD EPYC, Intel Xeon).", "r²SCAN relaxation in our DFT code, 128 runs (163 atoms): 133 to 1,072 s each on 16 vCPUs (AMD EPYC, Intel Xeon).", "HSE06 single point in our DFT code, 4 runs (163 atoms): 507 to 1,267 s each on 16 vCPUs (AMD EPYC, Intel Xeon)."]}